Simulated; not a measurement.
{"formula": "Y4MgV3O12", "space_group": "P-1", "property": "surface energy and band edges", "of": {"face": "(1 -1 2)", "termination": "2 O, with O at 0.12 Å beneath it as cut"}, "method": {"name": "r²SCAN+U (U = 1 eV on V) on a slab", "program": "dft"}, "notes": ["The cut breaks 14.6 Y–O (2.27 to 2.71 Å), 7.3 V–O (1.99 to 2.07 Å) and 2.4 Mg–O (2.02 Å) bonds per nm², for the two new faces together.", "In the slab, the orbitals that have a U started from the crystal's own filling. The free atoms were slightly shaken. The outer ions' other fillings weren't searched, and one may lie lower.", "The slab is bare and stoichiometric. A learned potential (PET-OMat) chose its cut and starting positions, from which r²SCAN+U relaxed it.", "The remaining notes are on the crystal's structure and ground state.", "In our tests on oxides, the gap in r²SCAN with a U missed measured ones by 0.5 eV on average, and was about as often too wide as too narrow.", "r²SCAN+U can choose the wrong magnetic order, or give one to a crystal that really has none."], "caution": "Some of these results are doubtful; see the notes after them.", "structure": {"cell": {"a": 5.261, "b": 5.584, "c": 7.62, "alpha": 90.12, "beta": 89.83, "gamma": 91.22}, "sites": [["Y", "2i", 0.0254, 0.5736, 0.7508], ["Y", "2i", 0.4916, 0.0635, 0.7498], ["Mg", "1a", 0, 0, 0], ["V", "1b", 0, 0, 0.5], ["V", "1e", 0.5, 0.5, 0], ["V", "1h", 0.5, 0.5, 0.5], ["O", "2i", 0.1065, 0.0422, 0.2535], ["O", "2i", 0.1916, 0.3038, 0.558], ["O", "2i", 0.2088, 0.3161, 0.9464], ["O", "2i", 0.3145, 0.7988, 0.556], ["O", "2i", 0.3158, 0.7968, 0.943], ["O", "2i", 0.3841, 0.5414, 0.2451]], "relaxed_in": "r²SCAN+U (U = 1 eV on V)", "starting_structure": "a guess, made by putting other elements into another crystal's structure, and relaxing or resizing it with learned potentials", "slab": {"atoms": 80, "thickness_A": 10.9, "surface_cell": {"a": 7.59, "b": 10.85, "gamma": 87.5}}}, "values": {"surface_energy_J_per_m2": null, "ionisation_energy_eV": null, "electron_affinity_eV": null}, "ground_state": {"method": "r²SCAN+U", "program": "dft", "energy_above_hull_meV_per_atom": 1, "magnetic_order": "antiferromagnetic"}, "notes_on_the_results": {"notes": ["Those differ slightly, which adds to the error of any difference between the runs, and can by itself fail a check.", "The slab, or the cell that it's set against, may not have kept the crystal's state of spins and orbitals. So its figures are unreliable, and none is given as a value."], "on_the_method": {"known_error": "None applies, since it gives no value."}}, "run_times": {"this_property": ["The learned potential PET-OMat, first guess at the structure, which DFT may not use (40 atoms): 9 s on 4 vCPUs (AMD EPYC).", "The learned potential PET-OMat, screening and relaxations of candidate slabs, 5 runs: from 1.7 min (at most 96 atoms, 1 face) to 12 min (at most 200 atoms, 8 faces) on 16 vCPUs (AMD EPYC), summing to 23 min.", "r²SCAN+U relaxation in a fixed cell, 8 runs (spin-polarised): from 4.7 min (40 atoms, 84 k-points, 6 steps) to 29 min (80 atoms, 20 k-points, cell with vacuum, 12 steps) on 16 vCPUs, summing to 93 min.", "r²SCAN+U single point, 17 runs (spin-polarised): from 47 s (40 atoms, 84 k-points) to 53 min (120 atoms, 16 k-points, cell with vacuum) on 16 vCPUs (Intel Xeon), summing to 3.5 h.", "r²SCAN+U single point, 2 runs (120 atoms, spin-polarised, cell with vacuum): 37 min (48 k-points) and 39 min (40 k-points) on 32 vCPUs (Intel Xeon).", "r²SCAN+U single point, out of memory (120 atoms, 56 k-points, spin-polarised, cell with vacuum): 7 s on 32 vCPUs (Intel Xeon).", "r²SCAN+U single point with band energies, 3 runs (spin-polarised): from 23 s (40 atoms, 16 k-points, bands at 1 k-point) to 10 min (120 atoms, 16 k-points, bands at 20 k-points, cell with vacuum) on 16 vCPUs (Intel Xeon), summing to 11 min.", "HSE06 single point (40 atoms, 16 k-points, spin-polarised): 1.8 min on 16 vCPUs (AMD EPYC).", "HSE06 single point, with its SCF unconverged (80 atoms, 9 k-points, spin-polarised, cell with vacuum): 21 min on 32 vCPUs (Intel Xeon).", "HSE06 single point (80 atoms, 9 k-points, spin-polarised, cell with vacuum): 3.8 h on 32 vCPUs (Intel Xeon).", "r²SCAN+U relaxation in a fixed cell (80 atoms, 6 k-points, spin-polarised, cell with vacuum, 11 steps): 98 min on 16 vCPUs (Intel Xeon).", "Together these used 290 vCPU-hours.", "These runs were for 6 cuts of its faces together."]}}